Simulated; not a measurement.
{"material": "amorphous SiO₂/largely crystalline HfO₂ with an oxide layer of Ho, at 3.6×10¹⁴ cations/cm²", "family": "thinner and thicker dipole layers between amorphous silica and largely crystalline hafnia", "design": {"dopant": "Ho", "codopant": null, "share": 50, "cations": 4}, "added_cations_1e14_per_cm2": {"Ho": 3.63}, "method": "Learned potentials made this structure. NEP89 quenched the two films, and PET-MAD relaxed them, and then, with every mass set to 25 u, melted the middle of the stack at 5000 K, held it at 3200 K for 4.5 ps, cooled it to 1400 K in 9 ps and then to 100 K, and relaxed it. r²SCAN in our DFT code at 500 eV (PAW, Γ point, dipole correction) then relaxed it for up to 12 steps, towards 0.12 eV/Å. Atoms tagged 0 stayed where the potentials put them, and those tagged 2 moved as one body. The undoped stacks' and crystalline oxides' values were calculated beforehand in our DFT code, with the same PAW files. A threshold shift is the vacuum step of a blank, which is the same stack with a layer of HfO₂, less this stack's. The learned potential is poor for open 4f shells, so it melted Y in place of Ho, and only the DFT relaxation tells the two apart. There Ho is trivalent, with its 4f electrons held in the core, so their levels are left out of the gap. The blank's layer has as many cations as this one. What HSE06 adds to the blank is taken from a blank with eight. No cell was tested for whether bonds still join the silica to the hafnia.", "check_against_measurements": "At this dose the method failed its check. With La, Al and Y, mean shifts from the blank were 0.165 V off, where predicting no shift gives 0.166, though the three came out in the measured order. From the stack with no layer, which wasn't the check's zero, they were 0.05 V off. The measured values were interpolated or scaled from other doses, and the other elements and quantities are unchecked at this one. No measured shift was compared for Ho.", "limits": "There is no silicon channel, gate metal or fixed charge, and the layer was put at the interface by hand. The potentials have no explicit long-range electrostatics. PET-MAD's energies favour large dipoles more than r²SCAN's do, so it probably exaggerates differences between layers. The slab's free faces can set its gap. The melt's height is fixed by an assumed volume for each oxide, which the added thickness mostly repeats.", "note": "This is one small glass. Its step scatters from glass to glass by 0.6 to 1.2 V, depending on the layer, so only the mean of many is a prediction. A state's shares are as our DFT code divides it among the atoms, and another division would give other shares.", "caution": "Some of these results are doubtful; see the notes after them.", "zero_of_the_shifts": "The blank only adds HfO₂ to HfO₂, which should shift nothing, yet its vacuum step lies 0.21 ± 0.05 V from that of the stack with no layer, for an unknown cause. So the zero of these shifts is unsure by about that much, and those from the blank were mostly more negative than the measured ones. This layer's mean shift is negative from the blank and positive from the stack with no layer, so the calculation doesn't show which way it moves a threshold.", "threshold_shift_of_all_cells_V": {"mean": -0.063, "standard_error": 0.062, "cells": 128, "mean_from_the_stack_with_no_layer": 0.15}, "r2SCAN": {"vacuum_step_hafnia_less_silica_eV": -1.793, "slab_gap_eV": 3.448, "highest_filled_state_shares": {"O": 0.95, "Si": 0.02, "Hf": 0.01, "Ho": 0.02}, "lowest_empty_state_shares": {"O": 0.4, "Si": 0.0, "Hf": 0.6, "Ho": 0.0}, "threshold_shift_V": 1.129, "largest_force_left_eV_per_angstrom": 0.09, "dopants": {"Ho": {"effective_coordination_number": 4.99, "oxygen_bond_angstrom": 2.244, "share_of_its_oxygens_on_Si": 0.38, "share_of_its_oxygens_on_Hf": 0.81}}, "Si_O_Si_bridges": 43, "oxygens_on_one_Si": 10, "O_O_bonds": 0}, "structure_from_the_learned_potentials": {"cell_angstrom": [10.5, 10.5, 28.0], "elements": "O Si Si O Si Si O O O O O O O O Si Si O Si O O Si O Si O O O O O O O O O Si Si Si Si O Si O O O O O O O O O Si Si Si O O Si O Si Si Si O O Si O Si O O O O O O O O Si O O O O Hf O Hf Hf O O Hf O O Hf O O O O O O O O O Hf O O O O Hf Hf O Hf Hf Hf O O Hf O Hf O O Hf Hf Hf O Hf O Hf Hf O Hf O O O O O O O O O O O O Hf O O Hf O O Hf Hf O O O O Ho Ho O O Ho Ho O O", "tags": "0011110101001001111010101000011110000011100111111000010001011110000010012121122121112112222211121212122112222122222112121111111221211112222112121111111111", "positions_angstrom": [[3.792, 8.636, 7.719], [7.759, 6.128, 5.986], [9.907, 1.1, 9.453], [5.42, 9.455, 12.334], [10.473, 8.75, 8.973], [1.962, 9.66, 11.139], [2.529, 9.743, 5.79], [4.045, 5.337, 9.93], [0.84, 8.974, 7.593], [9.66, 7.353, 9.039], [9.82, 1.981, 8.122], [0.315, 0.647, 6.102], [0.975, 8.77, 10.241], [5.934, 2.507, 5.696], [5.158, 8.145, 8.46], [5.752, 0.542, 11.882], [7.917, 3.526, 12.067], [3.152, 1.194, 9.174], [4.438, 1.463, 12.175], [5.305, 6.587, 8.078], [8.976, 7.938, 14.389], [7.894, 6.068, 7.597], [4.931, 5.396, 11.289], [7.062, 10.428, 5.65], [4.403, 4.097, 12.126], [6.581, 5.103, 5.538], [7.075, 1.338, 7.848], [5.059, 8.904, 5.413], [7.426, 7.683, 5.577], [5.046, 8.384, 10.019], [2.947, 8.57, 11.855], [6.172, 0.537, 10.327], [7.511, 4.098, 10.594], [0.003, 4.905, 6.125], [1.467, 10.311, 6.875], [2.9, 5.617, 5.919], [6.392, 8.9, 7.718], [5.436, 4.038, 6.003], [0.064, 8.051, 14.968], [4.829, 6.855, 12.08], [6.602, 3.013, 9.774], [0.161, 3.307, 5.972], [8.515, 2.015, 5.799], [6.486, 5.314, 10.936], [0.923, 1.194, 10.08], [9.194, 1.721, 10.755], [3.261, 2.57, 10.095], [7.955, 2.314, 13.156], [6.098, 1.606, 9.093], [7.073, 1.446, 6.23], [10.377, 5.223, 7.724], [4.625, 1.343, 8.427], [3.629, 8.592, 6.083], [8.718, 4.829, 9.768], [6.535, 8.962, 6.079], [9.963, 1.967, 6.502], [4.356, 5.309, 8.343], [4.558, 8.747, 15.309], [9.2, 5.596, 5.404], [3.517, 2.748, 11.708], [3.103, 10.452, 10.251], [4.488, 8.357, 11.511], [9.501, 10.052, 9.119], [1.372, 5.433, 5.451], [4.016, 4.548, 5.332], [2.956, 5.472, 7.545], [5.168, 4.098, 7.619], [2.117, 0.875, 7.949], [8.451, 9.486, 14.341], [3.246, 7.139, 5.512], [9.157, 5.873, 8.577], [6.961, 1.086, 12.78], [4.311, 7.457, 22.668], [6.187, 8.536, 17.375], [0.814, 10.271, 22.623], [6.199, 10.27, 18.465], [4.653, 6.248, 17.93], [0.813, 3.651, 21.133], [4.314, 8.903, 21.146], [9.482, 1.771, 13.441], [6.065, 5.066, 20.651], [4.141, 8.07, 17.093], [6.18, 4.001, 16.758], [7.796, 3.721, 18.971], [4.312, 3.65, 21.135], [2.4, 9.405, 16.845], [2.331, 6.868, 17.444], [6.065, 10.316, 20.661], [0.812, 5.017, 22.608], [7.811, 10.271, 22.622], [7.815, 5.018, 22.608], [2.563, 5.065, 20.652], [4.252, 2.664, 14.754], [9.998, 6.684, 17.704], [1.002, 2.488, 16.965], [7.81, 2.213, 22.664], [9.709, 3.715, 16.953], [7.81, 7.458, 22.666], [5.386, 5.846, 14.554], [6.062, 6.313, 22.238], [8.08, 7.764, 17.503], [4.311, 2.211, 22.666], [0.813, 8.905, 21.148], [0.77, 8.032, 16.96], [5.624, 3.972, 14.866], [2.564, 2.536, 20.851], [9.563, 7.79, 20.856], [7.813, 8.904, 21.147], [9.562, 10.317, 20.666], [6.011, 4.911, 18.527], [6.062, 7.79, 20.855], [2.562, 10.317, 20.664], [9.562, 6.312, 22.238], [9.561, 1.07, 22.247], [2.562, 6.313, 22.238], [0.783, 9.113, 18.935], [9.485, 4.901, 18.502], [0.813, 2.213, 22.663], [9.548, 0.093, 18.524], [6.062, 1.066, 22.245], [8.316, 7.214, 13.142], [0.432, 1.737, 11.957], [7.646, 6.153, 18.515], [2.25, 4.042, 16.786], [0.867, 4.18, 19.012], [7.994, 7.276, 15.59], [7.949, 9.11, 19.068], [9.562, 2.538, 20.852], [4.317, 10.269, 22.62], [9.551, 9.221, 17.018], [4.314, 5.017, 22.608], [5.772, 0.894, 16.926], [7.795, 1.049, 18.648], [9.59, 1.199, 16.666], [2.366, 0.008, 18.608], [9.564, 5.065, 20.65], [6.061, 2.538, 20.852], [7.811, 3.652, 21.134], [2.563, 7.791, 20.856], [4.297, 3.896, 19.045], [2.723, 5.034, 18.346], [2.563, 1.068, 22.246], [0.711, 1.264, 18.668], [0.813, 7.457, 22.667], [4.222, 9.395, 18.837], [2.979, 1.524, 17.567], [3.773, 0.849, 15.671], [10.185, 0.078, 14.925], [7.383, 2.928, 14.557], [1.468, 1.362, 15.382], [7.756, 2.411, 16.938], [6.228, 7.696, 14.092], [2.045, 2.817, 12.352], [1.166, 10.432, 12.371]]}, "structure_after_r2SCAN": {"cell_angstrom": [10.5, 10.5, 28.0], "elements": "O Si Si O Si Si O O O O O O O O Si Si O Si O O Si O Si O O O O O O O O O Si Si Si Si O Si O O O O O O O O O Si Si Si O O Si O Si Si Si O O Si O Si O O O O O O O O Si O O O O Hf O Hf Hf O O Hf O O Hf O O O O O O O O O Hf O O O O Hf Hf O Hf Hf Hf O O Hf O Hf O O Hf Hf Hf O Hf O Hf Hf O Hf O O O O O O O O O O O O Hf O O Hf O O Hf Hf O O O O Ho Ho O O Ho Ho O O", "tags": "0011110101001001111010101000011110000011100111111000010001011110000010012121122121112112222211121212122112222122222112121111111221211112222112121111111111", "positions_angstrom": [[3.792, 8.636, 7.719], [7.759, 6.128, 5.986], [9.904, 1.097, 9.455], [5.438, 9.41, 12.326], [10.473, 8.746, 8.971], [1.971, 9.629, 11.133], [2.529, 9.743, 5.79], [4.054, 5.313, 9.931], [0.84, 8.974, 7.593], [9.655, 7.353, 9.038], [9.82, 1.981, 8.122], [0.315, 0.647, 6.102], [0.976, 8.746, 10.238], [5.934, 2.507, 5.696], [5.158, 8.145, 8.46], [5.774, 0.486, 11.856], [7.935, 3.498, 12.09], [3.153, 1.178, 9.173], [4.458, 1.406, 12.137], [5.305, 6.587, 8.078], [8.943, 7.905, 14.327], [7.894, 6.068, 7.597], [4.932, 5.349, 11.293], [7.062, 10.428, 5.65], [4.411, 4.041, 12.119], [6.581, 5.103, 5.538], [7.075, 1.338, 7.848], [5.059, 8.904, 5.413], [7.426, 7.683, 5.577], [5.035, 8.355, 10.021], [2.956, 8.547, 11.861], [6.185, 0.484, 10.297], [7.525, 4.071, 10.61], [0.003, 4.905, 6.125], [1.467, 10.311, 6.875], [2.9, 5.617, 5.919], [6.392, 8.9, 7.718], [5.436, 4.038, 6.003], [0.024, 7.953, 14.944], [4.82, 6.813, 12.079], [6.604, 2.983, 9.8], [0.161, 3.307, 5.972], [8.515, 2.015, 5.799], [6.489, 5.277, 10.96], [0.921, 1.182, 10.083], [9.188, 1.712, 10.757], [3.255, 2.547, 10.095], [7.982, 2.249, 13.14], [6.101, 1.588, 9.096], [7.073, 1.446, 6.23], [10.377, 5.223, 7.724], [4.625, 1.343, 8.427], [3.629, 8.592, 6.083], [8.713, 4.82, 9.767], [6.535, 8.962, 6.079], [9.963, 1.967, 6.502], [4.356, 5.309, 8.343], [4.553, 8.537, 15.283], [9.2, 5.596, 5.404], [3.529, 2.694, 11.705], [3.099, 10.42, 10.232], [4.494, 8.321, 11.513], [9.505, 10.048, 9.115], [1.372, 5.433, 5.451], [4.016, 4.548, 5.332], [2.956, 5.472, 7.545], [5.168, 4.098, 7.619], [2.117, 0.875, 7.949], [8.528, 9.472, 14.216], [3.246, 7.139, 5.512], [9.157, 5.873, 8.577], [6.986, 1.036, 12.741], [4.275, 7.394, 22.645], [6.143, 8.443, 17.41], [0.778, 10.208, 22.6], [6.156, 10.188, 18.439], [4.626, 6.118, 17.835], [0.777, 3.588, 21.11], [4.278, 8.84, 21.123], [9.502, 1.704, 13.449], [6.029, 5.003, 20.628], [4.119, 7.964, 17.075], [6.14, 3.858, 16.733], [7.766, 3.633, 18.94], [4.276, 3.587, 21.112], [2.374, 9.326, 16.803], [2.291, 6.8, 17.482], [6.029, 10.253, 20.638], [0.776, 4.953, 22.585], [7.775, 10.207, 22.599], [7.779, 4.954, 22.585], [2.527, 5.002, 20.629], [4.246, 2.515, 14.7], [9.954, 6.612, 17.666], [0.979, 2.413, 16.957], [7.774, 2.15, 22.641], [9.664, 3.64, 16.943], [7.774, 7.394, 22.644], [5.423, 5.674, 14.463], [6.026, 6.25, 22.215], [8.053, 7.697, 17.474], [4.275, 2.148, 22.643], [0.777, 8.841, 21.125], [0.744, 7.946, 16.92], [5.616, 3.815, 14.835], [2.528, 2.473, 20.828], [9.527, 7.727, 20.833], [7.777, 8.841, 21.124], [9.526, 10.253, 20.643], [5.974, 4.8, 18.485], [6.026, 7.726, 20.832], [2.526, 10.254, 20.641], [9.526, 6.248, 22.215], [9.525, 1.006, 22.224], [2.526, 6.249, 22.215], [0.746, 9.033, 18.909], [9.445, 4.833, 18.476], [0.777, 2.15, 22.64], [9.521, 0.013, 18.493], [6.026, 1.002, 22.222], [8.264, 7.126, 13.125], [0.444, 1.702, 11.956], [7.6, 6.052, 18.424], [2.212, 3.983, 16.762], [0.829, 4.092, 18.988], [7.909, 7.33, 15.546], [7.936, 9.034, 19.041], [9.526, 2.474, 20.829], [4.281, 10.206, 22.597], [9.537, 9.152, 16.976], [4.278, 4.953, 22.585], [5.697, 0.774, 16.896], [7.764, 0.964, 18.584], [9.592, 1.123, 16.63], [2.333, -0.084, 18.58], [9.528, 5.002, 20.628], [6.025, 2.474, 20.829], [7.776, 3.589, 21.11], [2.527, 7.728, 20.833], [4.26, 3.815, 19.029], [2.69, 4.954, 18.325], [2.527, 1.004, 22.223], [0.68, 1.179, 18.657], [0.777, 7.394, 22.644], [4.177, 9.314, 18.831], [2.94, 1.448, 17.558], [3.732, 0.762, 15.674], [10.224, 0.001, 14.911], [7.397, 2.816, 14.56], [1.476, 1.312, 15.374], [7.77, 2.343, 16.917], [6.19, 7.531, 14.025], [2.065, 2.754, 12.365], [1.182, 10.403, 12.364]]}, "notes_on_the_results": {"known_limit": "Where our DFT code holds a lanthanide's 4f shell in the core, it uses pslibrary's PAW files with an added f projector. That projector was set by agreement with VASP, so a repeat in VASP isn't wholly independent. "}, "run_times": ["melt and quench of 2 cells with the learned potential PET-MAD, 64 runs (154 atoms): 1,901 to 5,498 s each on 4 vCPUs (AMD EPYC, Intel Xeon).", "r²SCAN relaxation in our DFT code, 128 runs (154 atoms): 103 to 530 s each on 16 vCPUs (AMD EPYC, Intel Xeon).", "HSE06 single point in our DFT code, 4 runs (154 atoms): 610 to 1,066 s each on 16 vCPUs (AMD EPYC, Intel Xeon)."]}